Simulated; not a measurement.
{"material": "amorphous SiO₂/largely crystalline HfO₂ with an oxide layer of 50% Ta and 50% Y", "family": "dipole layers between amorphous silica and largely crystalline hafnia", "design": {"dopant": "Y", "codopant": "Ta", "share": 50}, "added_cations_1e14_per_cm2": {"Ta": 3.63, "Y": 3.63}, "method": "Learned potentials made this structure. NEP89 quenched the two films, and PET-MAD relaxed them, and then, with every mass set to 25 u, melted the middle of the stack at 5000 K, held it at 3200 K for 4.5 ps, cooled it to 1400 K in 9 ps and then to 100 K, and relaxed it. r²SCAN at 500 eV (PAW, Γ point, dipole correction) then relaxed it for up to 12 steps, towards 0.12 eV/Å. Atoms tagged 0 stayed where the potentials put them, and those tagged 2 moved as one body. The undoped stacks' and crystalline oxides' values were calculated beforehand in the DFT code, with the same PAW files. A threshold shift is the vacuum step of a blank, which is the same stack with a layer of HfO₂, less this stack's.", "check_against_measurements": "This method missed its check: for six elements, differences between mean shifts were 0.32 V off, where 0.25 was allowed and predicting no change gives 0.44. That supports a large change's direction, and not its size. The other quantities are unchecked. Measured with Y alone, in other stacks: −0.14 V for 0.1 nm of its oxide, and −0.22 V for 0.7 nm (Zheng et al., IEEE Transactions on Electron Devices, 2022).", "limits": "There is no silicon channel, gate metal or fixed charge, and the layer was put at the interface by hand. The potentials have no explicit long-range electrostatics. PET-MAD's energies favour large dipoles more than r²SCAN's do, so it probably exaggerates differences between layers. The slab's free faces can set its gap. The melt's height is fixed by an assumed volume for each oxide, which the added thickness mostly repeats.", "note": "This is one small glass. Its step scatters from glass to glass by 0.6 to 1.2 V, depending on the layer, so only the mean of many is a prediction. A state's shares are as the DFT code divides it among the atoms, and another division would give other shares.", "zero_of_the_shifts": "The blank only adds HfO₂ to HfO₂, which should shift nothing, yet its vacuum step lies 0.26 ± 0.05 V from that of the stack with no layer, for an unknown cause. So the zero of these shifts is unsure by about that much, and those from the blank were mostly more negative than the measured ones. This layer's mean shift is negative from the blank and positive from the stack with no layer, so the calculation doesn't show which way it moves a threshold.", "threshold_shift_of_all_cells_V": {"mean": -0.255, "standard_error": 0.076, "cells": 125, "mean_from_the_stack_with_no_layer": 0.014}, "r2SCAN": {"vacuum_step_hafnia_less_silica_eV": -0.772, "slab_gap_eV": 3.486, "highest_filled_state_shares": {"O": 0.95, "Si": 0.0, "Hf": 0.05, "Y": 0.0, "Ta": 0.0}, "lowest_empty_state_shares": {"O": 0.34, "Si": 0.0, "Hf": 0.06, "Y": 0.01, "Ta": 0.59}, "threshold_shift_V": -0.594, "largest_force_left_eV_per_angstrom": 0.058, "dopants": {"Ta": {"effective_coordination_number": 4.98, "oxygen_bond_angstrom": 1.937, "share_of_its_oxygens_on_Si": 0.22, "share_of_its_oxygens_on_Hf": 0.5}, "Y": {"effective_coordination_number": 5.49, "oxygen_bond_angstrom": 2.281, "share_of_its_oxygens_on_Si": 0.45, "share_of_its_oxygens_on_Hf": 0.45}}, "Si_O_Si_bridges": 42, "oxygens_on_one_Si": 12, "O_O_bonds": 0}, "structure_from_the_learned_potentials": {"cell_angstrom": [10.5, 10.5, 30.0], "elements": "O O O O O Si Si O Si Si Si Si O O O O O O Si O O O Si O Si Si O Si Si O O O O O O Si O O O O Si O O O O Si Si Si O O O Si Si Si O O O O O O O Si O O O Si O O Si Si O O Hf O O O Hf Hf O O O O Hf O O Hf O O Hf O Hf O O O Hf O O O O O Hf Hf O O O O O O O Hf O O O O O O O Hf Hf Hf Hf O O O O O Hf O O Hf Hf O O Hf Hf O O Hf Hf O Hf Hf O O O O Y O O O O O O O O O Y O Ta O Y Ta Y O O Ta Ta O", "tags": "000111011101001011000011101100111010001100010100101011000010011110001111122112112121112111222211122221122222211211121122211122222212112112111221111111111111111111111111", "positions_angstrom": [[0.65, 7.372, 8.948], [7.923, 1.244, 9.177], [8.606, 9.774, 6.164], [1.443, 5.848, 11.168], [2.112, 0.008, 11.696], [7.543, 6.799, 10.372], [7.054, 9.508, 6.606], [6.377, 7.487, 11.259], [7.796, 2.826, 9.5], [5.2, 6.878, 12.248], [3.577, 5.791, 7.539], [0.641, 10.02, 12.233], [9.646, 9.429, 8.472], [1.666, 3.479, 5.612], [8.926, 7.608, 10.45], [0.365, 2.667, 7.71], [9.786, 4.95, 12.509], [4.878, 8.038, 13.382], [6.63, 6.561, 7.342], [2.725, 1.775, 7.233], [2.504, 6.864, 6.94], [7.392, 6.573, 8.786], [2.502, 3.242, 12.352], [1.52, 2.42, 11.341], [3.351, 3.512, 16.831], [6.426, 0.661, 8.914], [5.626, 2.2, 12.4], [8.47, 4.246, 11.863], [10.016, 9.482, 6.903], [9.395, 3.806, 5.839], [8.792, 3.125, 10.755], [7.659, 5.35, 11.054], [5.554, 5.588, 13.132], [0.58, 0.2, 6.72], [3.352, 2.457, 13.495], [1.262, 1.297, 7.723], [8.175, 3.65, 8.152], [7.003, 2.709, 5.913], [6.224, 3.005, 10.002], [5.771, 0.437, 10.351], [0.353, 3.848, 6.563], [1.536, 0.612, 9.152], [5.041, 6.431, 7.63], [3.432, 4.193, 11.392], [3.737, 4.37, 6.793], [0.808, 5.452, 12.597], [5.783, 1.675, 6.222], [3.136, 2.977, 6.228], [7.812, 3.774, 13.263], [4.432, 2.27, 5.495], [3.738, 1.762, 10.402], [7.929, 3.869, 6.566], [2.962, 5.555, 10.606], [2.249, 1.165, 10.552], [6.676, 9.743, 8.179], [6.801, 7.912, 6.437], [5.627, 1.62, 7.856], [6.175, 0.134, 5.78], [3.928, 6.709, 11.206], [0.434, 5.36, 7.18], [0.163, 8.031, 6.487], [10.095, 8.415, 9.667], [0.126, 9.257, 10.921], [4.488, 4.272, 15.978], [10.117, 0.644, 12.82], [0.928, 6.899, 7.393], [2.892, 5.455, 8.97], [7.207, 5.324, 6.455], [5.311, 1.919, 10.897], [3.528, 1.433, 14.806], [0.826, 9.011, 13.504], [7.153, 4.197, 15.891], [8.498, 2.347, 19.511], [1.478, 0.202, 22.492], [10.222, 8.308, 24.502], [7.335, 5.88, 18.536], [5.992, 4.569, 17.609], [3.225, 1.619, 22.976], [9.531, 2.713, 17.849], [4.922, 7.994, 19.094], [6.726, 0.249, 24.447], [8.713, 8.002, 19.383], [10.223, 6.867, 22.979], [6.744, 6.67, 20.889], [0.054, 0.435, 16.056], [8.83, 4.445, 14.97], [4.973, 7.982, 22.688], [2.815, 9.344, 20.315], [1.505, 0.494, 20.28], [6.762, 2.697, 18.284], [4.974, 9.455, 24.077], [8.485, 5.454, 22.493], [3.224, 0.25, 24.448], [8.471, 7.98, 22.691], [5.083, 2.324, 19.838], [3.11, 6.709, 20.866], [5.566, 4.236, 19.984], [6.72, 8.308, 24.505], [4.974, 2.733, 22.685], [6.726, 5.498, 24.448], [4.974, 4.205, 24.076], [1.436, 7.639, 20.07], [5.104, 0.452, 18.876], [10.227, 5.499, 24.452], [3.224, 5.5, 24.45], [3.225, 8.31, 24.503], [8.485, 0.202, 22.493], [1.476, 5.452, 22.493], [10.226, 0.248, 24.45], [6.954, 7.956, 18.534], [10.053, 1.299, 20.749], [8.474, 2.731, 22.69], [0.401, 6.192, 18.754], [7.044, 9.101, 16.915], [8.298, 0.363, 18.833], [1.474, 7.98, 22.692], [10.306, 6.824, 20.991], [4.914, 6.032, 20.32], [3.223, 6.87, 22.978], [6.722, 6.869, 22.979], [1.474, 9.455, 24.078], [0.29, 9.353, 20.14], [6.763, 1.726, 20.823], [0.791, 6.619, 13.687], [4.979, 0.206, 22.492], [10.226, 3.058, 24.5], [8.475, 9.454, 24.078], [6.722, 3.059, 24.501], [1.477, 2.73, 22.688], [1.477, 4.204, 24.077], [8.639, 5.963, 20.277], [3.226, 3.058, 24.502], [6.736, 9.255, 20.352], [4.793, 9.805, 20.424], [6.723, 1.621, 22.977], [8.987, 4.102, 20.161], [5.852, 6.676, 16.701], [8.478, 4.204, 24.077], [0.618, 2.155, 16.975], [2.772, 6.614, 15.966], [8.747, 9.829, 20.4], [10.226, 1.617, 22.976], [4.975, 5.455, 22.491], [3.426, 1.44, 20.793], [0.322, 7.802, 16.191], [8.798, 9.285, 14.479], [2.949, 8.454, 14.39], [4.421, 8.714, 16.072], [10.23, 5.227, 16.163], [2.898, 0.026, 14.537], [5.037, 1.556, 15.348], [8.511, 6.612, 14.596], [2.293, 7.64, 18.185], [1.928, 4.235, 17.223], [1.623, 4.24, 13.267], [9.937, 2.707, 14.985], [5.673, 3.567, 14.042], [4.189, 2.989, 18.094], [9.421, 0.829, 14.648], [1.48, 1.293, 18.5], [6.509, 0.79, 17.037], [4.002, 7.323, 17.29], [6.518, 7.977, 15.09], [7.72, 1.12, 15.225], [2.633, 2.264, 15.973], [1.094, 6.09, 17.072], [9.99, 7.832, 14.568], [4.296, 5.646, 18.351]]}, "structure_after_r2SCAN": {"cell_angstrom": [10.5, 10.5, 30.0], "elements": "O O O O O Si Si O Si Si Si Si O O O O O O Si O O O Si O Si Si O Si Si O O O O O O Si O O O O Si O O O O Si Si Si O O O Si Si Si O O O O O O O Si O O O Si O O Si Si O O Hf O O O Hf Hf O O O O Hf O O Hf O O Hf O Hf O O O Hf O O O O O Hf Hf O O O O O O O Hf O O O O O O O Hf Hf Hf Hf O O O O O Hf O O Hf Hf O O Hf Hf O O Hf Hf O Hf Hf O O O O Y O O O O O O O O O Y O Ta O Y Ta Y O O Ta Ta O", "tags": "000111011101001011000011101100111010001100010100101011000010011110001111122112112121112111222211122221122222211211121122211122222212112112111221111111111111111111111111", "positions_angstrom": [[0.65, 7.372, 8.948], [7.923, 1.244, 9.177], [8.606, 9.774, 6.164], [1.385, 5.898, 11.09], [2.08, 0.143, 11.687], [7.531, 6.863, 10.35], [7.054, 9.508, 6.606], [6.336, 7.593, 11.141], [7.8, 2.828, 9.492], [5.135, 7.034, 12.123], [3.577, 5.791, 7.539], [0.574, 10.177, 12.142], [9.646, 9.429, 8.472], [1.666, 3.479, 5.612], [8.922, 7.653, 10.458], [0.365, 2.667, 7.71], [9.73, 5.033, 12.483], [4.826, 8.245, 13.192], [6.63, 6.561, 7.342], [2.725, 1.775, 7.233], [2.504, 6.864, 6.94], [7.392, 6.573, 8.786], [2.451, 3.387, 12.282], [1.513, 2.556, 11.236], [3.224, 3.78, 16.626], [6.426, 0.661, 8.914], [5.597, 2.192, 12.386], [8.442, 4.312, 11.794], [10.016, 9.482, 6.903], [9.395, 3.806, 5.839], [8.815, 3.19, 10.709], [7.615, 5.416, 11.018], [5.474, 5.752, 13.005], [0.58, 0.2, 6.72], [3.314, 2.587, 13.379], [1.262, 1.297, 7.723], [8.175, 3.65, 8.152], [7.003, 2.709, 5.913], [6.237, 3.013, 10.0], [5.753, 0.449, 10.342], [0.353, 3.848, 6.563], [1.536, 0.612, 9.152], [5.041, 6.431, 7.63], [3.435, 4.317, 11.368], [3.737, 4.37, 6.793], [0.744, 5.579, 12.534], [5.783, 1.675, 6.222], [3.136, 2.977, 6.228], [7.72, 3.848, 13.15], [4.432, 2.27, 5.495], [3.74, 1.83, 10.342], [7.929, 3.869, 6.566], [2.921, 5.651, 10.578], [2.247, 1.263, 10.515], [6.676, 9.743, 8.179], [6.801, 7.912, 6.437], [5.627, 1.62, 7.856], [6.175, 0.134, 5.78], [3.839, 6.868, 11.114], [0.434, 5.36, 7.18], [0.163, 8.031, 6.487], [10.105, 8.423, 9.661], [0.18, 9.278, 10.877], [4.361, 4.513, 15.752], [10.016, 0.816, 12.593], [0.928, 6.899, 7.393], [2.892, 5.455, 8.97], [7.207, 5.324, 6.455], [5.3, 1.935, 10.882], [3.426, 1.615, 14.726], [0.724, 9.238, 13.456], [7.033, 4.403, 15.7], [8.398, 2.664, 19.246], [1.355, 0.513, 22.194], [10.1, 8.619, 24.204], [7.236, 6.138, 18.276], [5.875, 4.832, 17.378], [3.103, 1.93, 22.677], [9.372, 3.036, 17.536], [4.799, 8.291, 18.825], [6.604, 0.56, 24.149], [8.612, 8.291, 19.094], [10.101, 7.178, 22.68], [6.622, 6.982, 20.583], [-0.141, 0.662, 15.874], [8.723, 4.636, 14.809], [4.851, 8.293, 22.39], [2.692, 9.649, 20.018], [1.384, 0.794, 19.999], [6.639, 2.98, 18.058], [4.852, 9.766, 23.779], [8.363, 5.765, 22.194], [3.102, 0.561, 24.15], [8.349, 8.291, 22.392], [4.965, 2.619, 19.607], [2.993, 7.022, 20.579], [5.454, 4.532, 19.728], [6.598, 8.619, 24.207], [4.852, 3.044, 22.387], [6.603, 5.809, 24.149], [4.852, 4.516, 23.778], [1.319, 7.946, 19.793], [5.002, 0.745, 18.644], [10.105, 5.81, 24.154], [3.102, 5.811, 24.152], [3.103, 8.621, 24.205], [8.363, 0.513, 22.194], [1.354, 5.763, 22.195], [10.104, 0.559, 24.152], [6.849, 8.201, 18.291], [9.927, 1.603, 20.461], [8.352, 3.042, 22.392], [0.294, 6.449, 18.516], [6.951, 9.357, 16.689], [8.191, 0.677, 18.554], [1.351, 8.291, 22.394], [10.179, 7.154, 20.703], [4.79, 6.322, 20.051], [3.1, 7.181, 22.679], [6.6, 7.18, 22.68], [1.352, 9.766, 23.78], [0.171, 9.659, 19.844], [6.675, 2.04, 20.549], [0.704, 6.838, 13.505], [4.857, 0.517, 22.194], [10.104, 3.369, 24.201], [8.352, 9.765, 23.779], [6.6, 3.37, 24.203], [1.355, 3.042, 22.39], [1.354, 4.515, 23.779], [8.538, 6.241, 20.006], [3.104, 3.369, 24.204], [6.634, 9.543, 20.066], [4.682, 10.068, 20.152], [6.601, 1.932, 22.678], [8.963, 4.398, 19.888], [5.75, 6.94, 16.451], [8.356, 4.515, 23.779], [0.462, 2.412, 16.698], [2.665, 6.908, 15.707], [8.637, 10.126, 20.112], [10.104, 1.928, 22.678], [4.853, 5.766, 22.193], [3.282, 1.755, 20.518], [0.128, 8.043, 16.039], [8.667, 9.475, 14.263], [2.881, 8.681, 14.161], [4.355, 8.978, 15.822], [10.162, 5.476, 15.891], [2.745, 0.234, 14.466], [4.922, 1.757, 15.276], [8.376, 6.797, 14.385], [2.184, 7.897, 17.917], [1.82, 4.528, 16.996], [1.584, 4.388, 13.21], [9.873, 2.905, 14.731], [5.58, 3.722, 13.906], [4.048, 3.286, 17.902], [9.285, 1.032, 14.422], [1.328, 1.591, 18.23], [6.455, 1.038, 16.856], [3.915, 7.606, 17.036], [6.458, 8.248, 14.856], [7.593, 1.373, 14.971], [2.506, 2.515, 15.801], [0.999, 6.367, 16.843], [9.86, 8.016, 14.394], [4.184, 5.933, 18.089]]}, "run_times": ["melt and quench of 2 cells with the learned potential PET-MAD, 64 runs (168 atoms): 2,266 to 6,217 s each on 4 vCPUs (AMD EPYC, Intel Xeon).", "r²SCAN relaxation, 128 runs (168 atoms): 132 to 744 s each on 16 vCPUs (AMD EPYC, Intel Xeon).", "HSE06 single point, 4 runs (168 atoms): 416 to 631 s each on 16 vCPUs (AMD EPYC)."]}